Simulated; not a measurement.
{"formula": "Mg2Co5Ge4", "space_group": "Fmmm", "property": "orbital make-up of the electronic states", "method": {"name": "r²SCAN, with Löwdin's projections of the states", "program": "our DFT code", "known_error": "In our tests on 61 crystals, our DFT code and VASP agreed within 0.05 eV on a centre and 1 point on a share nine times in ten, but another choice of orbitals often changes a share by 10 to 60% of itself, and typically moves a centre by 0.1 eV, or by 0.3 for an early metal's d and 0.7 for a metal's p."}, "notes": ["Our DFT code projects the states on free atoms' orbitals, made orthogonal by Löwdin's method, and our own script averages over energy, so counts and shares are approximate.", "The remaining notes are on the crystal's structure and ground state.", "r²SCAN puts the magnetic metals Cr, Fe and Co too low in energy beside many of their compounds, so one that has been made can seem unstable, most of all where that element is among its competing phases.", "r²SCAN can give a metal moments that are too large, or that the real one lacks, and can choose the wrong order."], "caution": "Some of these results are doubtful; see the notes after them.", "values": {"filled_shells": null, "shares_at_the_fermi_level_percent": null}, "structure": {"cell": {"a": 5.094, "b": 8.807, "c": 14.45}, "sites": [["Mg", "8i", 0, 0, 0.3936], ["Co", "4a", 0, 0, 0], ["Co", "8e", 0.25, 0.25, 0], ["Co", "8f", 0.25, 0.25, 0.25], ["Ge", "16m", 0, 0.16, 0.1299]], "relaxed_in": "r²SCAN", "starting_structure": "a calculated one from the Alexandria database"}, "ground_state": {"method": "r²SCAN", "program": "our DFT code", "energy_above_hull_meV_per_atom": 145, "magnetic_order": "ferrimagnetic", "kind_of_order_is_decided_in_this_method": false}, "notes_on_the_results": {"notes": ["A run for this analysis departs from the ground state's: a moment differs by 0.58 μB. So one of the two isn't converged, or they are in different states. For that reason its figures, which follow, don't count as the crystal's values. Filled states per atom, of the shells that this analysis covers, with their centre, and in brackets their mean energies around the 10% and the 90% mark: Co 3d, 8.0 electrons at −1.97 eV (−3.98 to −0.63); Ge 4s, 1.5 electrons at −9.36 eV (−11.58 to −4.11); Ge 4p, 3.2 electrons at −4.02 eV (−7.36 to −1.37). Energies are from the Fermi level, and states are counted down to −12 eV, or −17 for Ge 4s and Ge 4p. A shell may have gaps between its marks, and a little weight in a distant band can pull either one far out.", "A run for this analysis departs from the ground state's: a moment differs by 0.58 μB. So one of the two isn't converged, or they are in different states. For that reason its figures, which follow, don't count as the crystal's values. States at the Fermi level, per eV and per atom of each element: Co 3d 0.682, Ge 4s 0.031 and Ge 4p 0.200. So the states there are 70% Co 3d, 3% Ge 4s, 16% Ge 4p and 11% in other orbitals. All the states, of both spins, per eV and atom: 0.442 at the Fermi level. Below it they average 0.573 over 0.3 eV and 1.104 over 1.5 eV, and above it 0.464 and 0.509. Within 1.5 eV of the Fermi level, and averaged over about 0.1 eV, that density is highest (1.68) at −1.20 eV, and stays above half of that from −2.98 to −0.53 eV, which reaches beyond those 1.5 eV. It is lowest (0.39) at +1.20 eV.", "The remaining notes are on the crystal's structure and ground state.", "The magnetic order is undecided, since the lowest states are too close to rank with confidence."]}, "run_times": {"this_property": ["Our DFT code, r²SCAN single point with density of states, 2 runs (11 atoms, 16×16×16 k-mesh for the density of states, spin-polarised): 4.8 min (9×9×9 k-mesh) and 6.8 min (13×13×13 k-mesh) on 16 vCPUs (Intel Xeon)."]}}